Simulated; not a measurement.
{"formula": "Cs3Pb2CdBr9", "space_group": "P-3m1", "property": "orbital make-up of the electronic states", "method": {"name": "r²SCAN+rVV10, with Löwdin's projections of the states", "program": "our DFT code", "known_error": "In our tests on 61 crystals, our DFT code and VASP agreed within 0.05 eV on a centre and 1 point on a share nine times in ten, but another choice of orbitals often changes a share by 10 to 60% of itself, and typically moves a centre by 0.1 eV, or by 0.3 for an early metal's d and 0.7 for a metal's p."}, "notes": ["Our DFT code projects the states on free atoms' orbitals, made orthogonal by Löwdin's method, and our own script averages over energy, so counts and shares are approximate.", "A shell's centre is the mean energy of the middle 80% of its filled states, over all its element's atoms, and its marks are the means around their 10% and 90% points. Its count includes its share of the bonds, so a formally empty shell has one too.", "In our tests against measurement (in arXiv:1505.05245 and arXiv:2007.11150), r²SCAN put the d states of Zn and Cd 1.6 to 3.2 eV too high.", "Energies are from the valence-band top, and states are counted down to −17 eV. A shell may have gaps between its marks, so its centre is a mean and needn't be a level. Weight in a distant band can pull a mark far out, and the centre too.", "The shares of the highest filled and the lowest empty state are means over any states that are degenerate with them. Those within 0.3 eV can differ, since a flatter band nearby can outweigh that state.", "The rest of the states lies in shells that aren't named, such as most elements' outer s, or in no orbital, as between the atoms. Most metals' empty p shells aren't projected on, so their neighbours' counts and shares take in part of that weight.", "The empty d shell of Cs isn't projected on, so the other atoms' shares take in part of that weight.", "These states are calculated without spin–orbit coupling, which would split Br 4p, Cs 5p and Pb 6p.", "The remaining notes are on the crystal's structure and ground state.", "Without spin–orbit coupling, the gap in r²SCAN+rVV10 of a halide of Tl or Pb is typically about 10% too narrow.", "With spin–orbit coupling a gap in r²SCAN+rVV10 is usually too narrow, so it needn't be nearer the real one than the gap without."], "structure": {"cell": {"a": 8.128, "c": 9.956}, "sites": [["Cs", "1a", 0, 0, 0], ["Cs", "2d", "1/3", "2/3", 0.3372], ["Pb", "2d", "1/3", "2/3", 0.8236], ["Cd", "1b", 0, 0, 0.5], ["Br", "3e", 0.5, 0, 0], ["Br", "6i", 0.1591, 0.8409, 0.6589]], "relaxed_in": "r²SCAN+rVV10", "starting_structure": "a calculated one from the Alexandria database"}, "values": {"filled_shells": {"Cs 5p": {"electrons_per_atom": 6.0, "centre_eV": -7.48, "lower_mark_eV": -7.5, "upper_mark_eV": -7.4}, "Pb 6s": {"electrons_per_atom": 1.9, "centre_eV": -6.53, "lower_mark_eV": -8.9, "upper_mark_eV": -0.6}, "Pb 6p": {"electrons_per_atom": 1.4, "centre_eV": null, "lower_mark_eV": null, "upper_mark_eV": -1.7}, "Cd 4d": {"electrons_per_atom": 10.0, "centre_eV": -7.71, "lower_mark_eV": -8.0, "upper_mark_eV": -7.5}, "Br 4p": {"electrons_per_atom": 5.6, "centre_eV": -1.79, "lower_mark_eV": -3.5, "upper_mark_eV": -1.0}}, "shares_within_0.3_eV_of_the_valence_band_top_percent": {"Br 4p": 73, "Pb 6s": 20, "Pb 6p": 3, "Cd 4d": 2, "the rest": 2}, "shares_within_0.3_eV_of_the_conduction_band_bottom_percent": {"Pb 6p": 52, "Br 4p": 9, "the rest": 39}, "shares_of_the_highest_filled_state_percent": {"Br 4p": 74, "Pb 6s": 21, "Cd 4d": 2, "Pb 6p": 1, "the rest": 2}, "shares_of_the_lowest_empty_state_percent": {"Pb 6p": 59, "Br 4p": 4, "the rest": 37}}, "ground_state": {"method": "r²SCAN+rVV10", "program": "our DFT code", "energy_above_hull_meV_per_atom": 27, "magnetic_order": "none"}, "notes_on_the_results": {"notes": ["Part of Pb 6p lies far down, among the s bands, which pull its lower mark down to −14.2 eV, and can pull its centre too, which comes out at −4.63 eV, so neither is given as a value.", "The highest energy at which Cs 5p holds most of the states is −7.44 eV, with no empty range between that and the next filled states."]}, "run_times": {"this_property": ["Our DFT code, r²SCAN+rVV10 single point with density of states (15 atoms, 48 k-points, 384-point k-mesh for the density of states): 35 s on 16 vCPUs (Intel Xeon)."]}}